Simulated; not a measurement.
{"formula": "TmAu", "space_group": "Pm-3m", "property": "relaxed structure and formation energy", "method": {"name": "r²SCAN", "program": "our DFT code", "known_error": "On compounds of trivalent lanthanides with 4f in the core in our tests, it missed measured volumes by 1.5% and five formation enthalpies by 0.1 eV per atom on average. Its competing phases and elements may have used any of our builds. Put on one zero, their energies agreed within 0.13 meV per atom in nine of ten, but about one magnetic run in fifty ended in another state."}, "notes": ["A learned potential took the relaxation's first steps, and DFT finished it. No distortion of lower symmetry was looked for, except any that an order of spins or orbitals brings, so the crystal may be unstable against one.", "The values with spin–orbit coupling rest on a further run, with no atom moved. All the others leave it out. The coupling's change in the states at the Fermi level is from a coarse mesh of k-points, which in our tests left it up to 0.06 per eV per atom off.", "The hull is built from a list of measured and predicted phases of these elements, in the same method. Most of those were relaxed by a learned potential and then loosely by DFT, which in a few left the potential's cell as it was.", "The states at the Fermi level are averaged over about 0.1 eV.", "A real form can lie above another if it is made at high pressure or temperature. DFT can also misrank two forms, as r²SCAN puts rutile above anatase, and hcp Co above bcc.", "Tm is calculated as trivalent, with its 4f electrons held in the core, so their moment and levels are left out. Its PAW file is pslibrary's, regenerated with an added f projector that was set by agreement with VASP.", "Its values with spin–orbit coupling are our DFT code's without it, plus the changes that VASP finds in r²SCAN, since our DFT code can't add it with our PAW files that hold 4f electrons in the core."], "structure": {"cell": {"a": 3.521}, "sites": [["Tm", "1a", 0, 0, 0], ["Au", "1b", 0.5, 0.5, 0.5]], "relaxed_in": "r²SCAN", "before_relaxation": {"source": "a measured one from the Crystallography Open Database", "space_group": "Pm-3m", "cell": {"a": 3.52}, "sites": [["Tm", "1a", 0, 0, 0], ["Au", "1b", 0.5, 0.5, 0.5]]}}, "values": {"formation_energy_eV_per_atom": -0.966, "energy_above_hull_meV_per_atom": 28, "band_gap_eV": 0.0, "states_at_fermi_level_per_eV_per_atom": 0.46, "unenhanced_sommerfeld_coefficient_mJ_per_K2_per_mol_of_atoms": 1.08, "density_g_per_cm3": 13.92, "volume_Å3_per_atom": 21.82, "magnetic_order_without_4f_moments": "none", "formation_energy_with_spin_orbit_eV_per_atom": -0.967, "band_gap_with_spin_orbit_eV": 0.0, "states_at_fermi_level_with_spin_orbit_per_eV_per_atom": 0.46, "dimensions_of_bonding": 3, "is_polar": false, "nearest_neighbours_Å": {"Tm–Au": 3.05}, "neighbours": {"Tm": "8 Au at 3.05 Å and 6 Tm at 3.52 Å", "Au": "8 Tm at 3.05 Å and 6 Au at 3.52 Å"}, "lowest_mixture_of_other_formulas": [{"formula": "Tm7Au10", "space_group": "Cmce", "share_of_atoms": 0.654, "formation_energy_eV_per_atom": -0.976, "structure_is_by_analogy": true}, {"formula": "Tm2Au", "space_group": "Pnma", "share_of_atoms": 0.346, "formation_energy_eV_per_atom": -0.75, "structure_is_from": "the Materials Project"}], "energy_above_that_mixture_meV_per_atom": -68}, "measured": ["Measured at an unlisted temperature: a = 3.520 Å (McMasters et al., Journal of the Less Common Metals, 1971; COD 1510316). The relaxed volume is 0.1% larger.", "The measured melting point is 1993 K (assessed by the Alloy Phase Diagram Program).", "Measured: volume 21.73 Å³/atom (diffraction).", "Measured: volume 21.80 Å³/atom (diffraction)."], "notes_on_the_results": {"notes": ["The formation energy is relative to hcp Tm (with weak ferromagnetic 5d moments in r²SCAN; another order or stacking of that metal may lie slightly lower) and fcc Au.", "The crystal lies 28 meV per atom above another structure of this formula, one from the Materials Project in space group Cmcm. That structure has a formation energy of −0.994 eV per atom and 22.5 Å³ per atom, and is listed with 4 atoms in its primitive cell. On its own mesh of k-points, that structure's gap is zero in r²SCAN. The Materials Project or the COD lists a sample in that space group.", "The relaxed crystal is itself among the listed phases, one from the Materials Project, and the Materials Project or the COD lists a sample in its space group.", "Formation energies here have false steps from one lanthanide to the next. The energy above the hull mostly cancels these steps. These calculations overstate the lanthanides' contraction.", "No lower state came from starting with parallel spins.", "In r²SCAN the crystal came out without moments, but a metal with much Tm can have a lower state with weak 5d moments, as the element has. Its formation energy, and any height above the hull, would then be slightly too high."]}, "run_times": {"relaxation_and_ground_state": ["Our DFT code, r²SCAN single point, 4 runs (2 atoms): from 6 s (256 k-points, spin-polarised) to 8 s (1,372 k-points, spin-polarised, light settings) on 4 vCPUs (Intel Xeon), summing to 26 s.", "Our DFT code, r²SCAN relaxation, 2 runs (2 atoms, 5 steps): 13 s (2,048 k-points) and 17 s (5,324 k-points) on 4 vCPUs (Intel Xeon).", "Our DFT code, r²SCAN single point with band energies (2 atoms, 11×11×11 k-mesh, bands at 176 k-points): 6 s on 4 vCPUs (Intel Xeon)."]}}